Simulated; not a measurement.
{"formula": "AgBi2SbS5", "space_group": "Cmc2_1", "property": "band gap", "method": {"name": "HSE06, without phonons or spin–orbit coupling, but for the values that name the coupling", "program": "dft", "known_error": "In our tests on 56 compounds of Tl, Pb or Bi, HSE06 without spin–orbit coupling missed the measured gap by 0.5 eV on average, and was usually too wide."}, "notes": ["HSE06's band edges were sought on its k-mesh, at points where the ground state's bands lie at or near their edges, and where its own levels pointed to a narrower gap. So a place that symmetry doesn't fix is usually taken from those bands, and is only rough.", "The change that spin–orbit coupling makes to the gap is from HSE06 made self-consistent with it.", "In our tests on 16 gaps under 4 eV, HSE06 with the coupling was 0.2 eV narrower than measured on average, and it can be 1 eV narrower in an ionic crystal.", "Coordinates of k are in the reciprocal axes of the conventional cell.", "The remaining notes are on the crystal's structure and ground state.", "The ground state's two gaps alone don't show whether spin–orbit coupling has inverted the bands."], "caution": "Some of these results are doubtful; see the notes after them.", "structure": {"cell": {"a": 3.932, "b": 16.979, "c": 13.189}, "sites": [["Ag", "4a", 0, 0.0642, 0], ["Bi", "4a", 0, 0.3752, 0.1962], ["Bi", "4a", 0, 0.4153, 0.7916], ["Sb", "4a", 0, 0.2661, 0.4439], ["S", "4a", 0, 0.0107, 0.1734], ["S", "4a", 0, 0.1205, 0.4424], ["S", "4a", 0, 0.2171, 0.7664], ["S", "4a", 0, 0.2208, 0.0675], ["S", "4a", 0, 0.4478, 0.3785]], "relaxed_in": "r²SCAN+rVV10", "starting_structure": "a calculated one from the Alexandria database"}, "values": {"band_gap_eV": 1.06, "gap_type": "indirect, but nearly direct", "valence_top_at": "near k = (0.07, 1, 0)", "conduction_bottom_at": "zone-boundary point k = (0, 1, 0)", "least_direct_gap_eV": 1.08, "least_direct_gap_at": "zone-boundary point k = (0, 1, 0)", "band_gap_with_spin_orbit_eV": 0.78, "gap_type_with_spin_orbit": "indirect", "least_direct_gap_with_spin_orbit_eV": 0.87}, "ground_state": {"method": "r²SCAN+rVV10", "program": "dft", "energy_above_hull_meV_per_atom": 51, "band_gap_eV": 0.71, "band_gap_with_spin_orbit_eV": 0.46, "magnetic_order": "none"}, "notes_on_the_results": {"notes": ["At their nearest, the two edges' k-points lie 0.11 Å⁻¹ apart.", "In so narrow a gap the coupling may have inverted the bands, which this calculation doesn't check."]}, "run_times": {"this_property": ["HSE06 single point with band energies (18 atoms, 40 k-points, bands at 3 k-points): 51 s on 32 vCPUs (AMD EPYC).", "HSE06 single point with band energies, 2 runs (18 atoms, bands at 4 k-points): 23 s (12 k-points) and 45 s (24 k-points) on 16 vCPUs.", "HSE06 single point (18 atoms, 40 k-points): 29 s on 32 vCPUs (AMD EPYC).", "HSE06 single point, 2 runs (18 atoms): 18 s (12 k-points) and 31 s (24 k-points) on 16 vCPUs (AMD EPYC).", "HSE06+SOC single point with band energies (18 atoms, 24 k-points, bands at 2 k-points): 3.2 min on 32 vCPUs (AMD EPYC).", "Together these used 3.0 vCPU-hours."]}}